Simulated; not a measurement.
{"formula": "Ag5Zn5Ga2", "space_group": "C2/m", "property": "orbital make-up of the electronic states", "method": {"name": "r²SCAN, with Löwdin's projections of the states", "program": "our DFT code", "known_error": "In our tests on 61 crystals, our DFT code and VASP agreed within 0.05 eV on a centre and 1 point on a share nine times in ten, but another choice of orbitals often changes a share by 10 to 60% of itself, and typically moves a centre by 0.1 eV, or by 0.3 for an early metal's d and 0.7 for a metal's p."}, "notes": ["Our DFT code projects the states on free atoms' orbitals, made orthogonal by Löwdin's method, and our own script averages over energy, so counts and shares are approximate.", "A shell's centre is the mean energy of the middle 80% of its filled states, over all its element's atoms, and its marks are the means around their 10% and 90% points. Its count includes its share of the bonds, so a formally empty shell has one too.", "In our tests against measurement (in arXiv:1505.05245 and arXiv:2007.11150), r²SCAN put the d states of Zn and Cd 1.6 to 3.2 eV too high.", "Energies are from the Fermi level, and states are counted down to −12 eV, or −17 for Zn 3d, Ga 4s and Ga 4p. A shell may have gaps between its marks, so its centre is a mean and needn't be a level. Weight in a distant band can pull a mark far out, and the centre too.", "Densities of states are of both spins, and are converged to about 5%, except beside narrow peaks and in dips. Those at the Fermi level are averaged over about 0.1 eV, so beside a steep edge they take in its tail."], "caution": "Some of these results are doubtful; see the notes after them.", "values": {"filled_shells": {"Ag 4d": {"electrons_per_atom": 9.8, "centre_eV": -5.52, "lower_mark_eV": -6.9, "upper_mark_eV": -4.3}, "Zn 3d": {"electrons_per_atom": 10.0, "centre_eV": -7.96, "lower_mark_eV": -8.3, "upper_mark_eV": -7.3}, "Ga 4s": {"electrons_per_atom": 1.6, "centre_eV": -6.66, "lower_mark_eV": -9.8, "upper_mark_eV": -1.6}, "Ga 4p": {"electrons_per_atom": 3.2, "centre_eV": -3.74, "lower_mark_eV": -7.9, "upper_mark_eV": -0.7}}, "states_at_the_fermi_level_per_eV_per_atom": 0.24, "mean_states_per_eV_per_atom_in_ranges_from_the_fermi_level": {"−1.5 to 0 eV": 0.26, "−0.3 to 0 eV": 0.25, "0 to 0.3 eV": 0.25, "0 to 1.5 eV": 0.28}, "shares_at_the_fermi_level_percent": {"Ga 4p": 30, "Ag 4d": 7, "Ga 4s": 7, "Zn 3d": 1, "the rest": 55}, "states_at_the_fermi_level_per_eV_per_atom_of_its_element": {"Ag 4d": 0.042, "Zn 3d": 0.006, "Ga 4s": 0.094, "Ga 4p": 0.42}}, "structure": {"cell": {"a": 12.135, "b": 3.924, "c": 8.924, "beta": 117.39}, "sites": [["Ag", "2a", 0, 0, 0], ["Ag", "4i", 0.158, 0, 0.4896], ["Ag", "4i", 0.2565, 0, 0.2442], ["Zn", "2d", 0, 0.5, 0.5], ["Zn", "4i", 0.3355, 0, -0.0009], ["Zn", "4i", 0.4128, 0, 0.7502], ["Ga", "4i", 0.085, 0, 0.7599]], "relaxed_in": "r²SCAN", "starting_structure": "a calculated one from the Alexandria database"}, "ground_state": {"method": "r²SCAN", "program": "our DFT code", "energy_above_hull_meV_per_atom": 55, "magnetic_order": "none"}, "notes_on_the_results": {"notes": ["Within 1.5 eV of the Fermi level the density of states, per eV and atom and averaged over about 0.1 eV, is highest (0.31) at +0.85 eV. Within 1.5 eV of the Fermi level it is lowest (0.24) at the Fermi level.", "The rest of the states lies in shells that aren't named, such as most elements' outer s, or in no orbital, as between the atoms. At the Fermi level it is so large that the named shells are a poor description. Most metals' empty p shells aren't projected on, so their neighbours' counts and shares take in part of that weight."]}, "run_times": {"this_property": ["Our DFT code, r²SCAN single point with density of states (12 atoms, 10×10×10 k-mesh, 18×18×18 k-mesh for the density of states): 2.5 min on 16 vCPUs (AMD EPYC)."]}}